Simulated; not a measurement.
{"step": "CH3NC(CH3)NCH* → CH3NC(CH3)NC* + H*", "face": "Ru(10-15)", "about": "Part of a network of reactions for the thermal atomic layer deposition of Ru on itself. The slab was cut from the crystal at rev-vdW-DF2's lattice (a = 2.711, c = 4.276 Å), and is 7.2 Å thick, with its lowest 50% of atoms held. It has narrow (0001) terraces, between steps of both close-packed sorts. In rev-vdW-DF2's tests of this slab with Cl, CO and an adatom, a finer k-mesh than the energies' moved an energy of adsorption by up to 0.01 eV (0.6%), a wider cell (where the site was the same) by 0.01 eV (0.6%), and more held layers by 0.13 eV (7.0%), where the percentages are of those energies' mean size.", "method": "Plane-wave PAW DFT in our DFT code. rev-vdW-DF2 made the structures and vibrations, from starts that learned potentials proposed, and r²SCAN+rVV10, optB88-vdW and RPBE are single points on those structures. optB88-vdW is close kin to rev-vdW-DF2, so their agreement shows little, and RPBE has no dispersion, so it binds large fragments too weakly. A star marks what is adsorbed. Each fragment is alone in its cell on a clean face, where a film that grows is crowded and rough. Energies are electronic, with no zero-point energy unless they say so. The slab is Ru80, with its lowest 40 atoms held, in a cell of 1.35 nm² by 25 Å, with a dipole correction. Its k-mesh is 2×2 shifted for structures and 3×3 for energies, which are extrapolated from a Gaussian smearing of 0.2 eV. Each energy had a search for lower electronic states. rev-vdW-DF2's also tested for a magnet, and the other methods have spin only where it found one. Wavenumbers are with the slab held still, so by the reduced mass the stretch of a bond to one of its atoms is too low, by up to about half where that atom is much the lighter. Reactants and products are each at their lowest found, and apart, from runs that aren't among those timed here. Atoms count as bonded within 1.22 times the sum of their covalent radii plus 0.1 Å, and hollows of different stacking aren't told apart.", "search": "The learned potential PET-MAD began 18 scans and 40 guesses with the bonds half made, and refined the lowest, which it also tried at 24 other places. Another learned potential climbed from 32 copies of the lowest tops. DFT tried 4 of the lowest paths, and a lower one may exist. Moves between sites and conformers are taken to be faster than the step. One calculator jumped between all these structures, which is the likely cause of any warning on its trajectory's energy.", "known_errors": ["Against 15 barriers of small molecules on Ru, Rh, Ir and NiAl, derived from measurements (three are those of functionals that match molecular beams, one of them RPBE), the mean absolute error was 0.41 eV (46% of the mean size) in rev-vdW-DF2, 0.50 (55%) in r²SCAN+rVV10, 0.35 (39%) in optB88-vdW and 0.16 (18%) in RPBE. On average rev-vdW-DF2 put the 7 from the gas 0.56 eV (77%) too low, the 5 splittings on the surface 0.29 eV (31%) too low and the 3 recombinations 0.28 eV (22%) too high. In rev-vdW-DF2, 29 differences between them of over 0.2 eV (0.87 on average) were 58% off, and 86% had the right sign. So rev-vdW-DF2 missed our pass mark (0.2 eV and 25%, with differences under 50% off and 85% right in sign). RPBE met it. Trends between faces are barely tested. No measured case had a halogen, a precursor or a large ligand, or was on Mo or a silicide.", "A random 162 steps were searched again on PET-MAD alone, about three times as hard and from another seed. In rev-vdW-DF2 its top was over 0.1 eV lower (about 14% of a typical barrier) in 24, and that much higher in 11. Only 10 of the lower ones were converged saddles that lead to the products, and those were at most 0.5 eV lower.", "As a test of the program alone, VASP made r²SCAN+rVV10 single points on the same structures for 1099 steps of smaller fragments without spin. Its barriers differed from our DFT code's by a mean 0.004 eV (0.6% of their mean size), and by at most 0.03."], "outcome": "The top is a saddle that was converged on DFT's forces, with a negative curvature along its mode. DFT relaxations from its two sides gave the structures before and after it. Those could stop at 0.05 eV/Å, so either may be a shelf and no true minimum.", "top_above_the_reactants_eV": {"rev-vdW-DF2": 0.41, "r²SCAN+rVV10": 0.37, "optB88-vdW": 0.49, "RPBE": 0.18, "range": "0.31 eV, 86% of their mean size (0.12 eV without RPBE)"}, "reaction_energy_eV": {"rev-vdW-DF2": -0.46, "r²SCAN+rVV10": -0.55, "optB88-vdW": -0.41, "RPBE": -0.65, "range": "0.24 eV, 46% of their mean size (0.14 eV without RPBE)", "signs": "agree"}, "rates": {"about": "By transition-state theory, at kT/h over the highest in free energy of the top and the two sides, with no tunnelling, diffusion or count of equivalent paths. Where two fragments meet, a constant is per site, and is to be multiplied by both coverages. The adsorbate's atoms vibrate harmonically on a rigid slab, with imaginary modes and those under 50 cm⁻¹ raised to that, which understates the entropy of what is loosely bound.", "°C": [200, 300, 400], "forward": {"rev-vdW-DF2_zero_point_change_to_the_top_eV": -0.16, "rev-vdW-DF2_prefactor_over_the_top_at_300_°C_per_s": "4.5e+13", "log10_rate_constant_per_s": {"rev-vdW-DF2": [10.8, 11.4, 11.8], "r²SCAN+rVV10": [11.3, 11.8, 12.1], "optB88-vdW": [9.9, 10.7, 11.2], "RPBE": [13.0, 13.1, 13.1], "range": [3.1, 2.4, 1.9], "range_without_RPBE": [1.4, 1.1, 0.9]}}, "backward": {"rev-vdW-DF2_zero_point_change_to_the_top_eV": -0.03, "rev-vdW-DF2_prefactor_over_the_top_at_300_°C_per_s": "2.4e+13", "log10_rate_constant_per_s": {"rev-vdW-DF2": [4.3, 6.0, 7.1], "r²SCAN+rVV10": [3.8, 5.5, 6.8], "optB88-vdW": [3.9, 5.6, 6.8], "RPBE": [4.5, 6.0, 7.0], "range": [0.7, 0.5, 0.3], "range_without_RPBE": [0.5, 0.5, 0.3]}}}, "in_rev-vdW-DF2": {"apart": {"CH3NC(CH3)NCH*": "C to 2 Ru; N to 2 Ru; N to 1 Ru", "CH3NC(CH3)NC*": "C to 4 Ru; N to 1 Ru (×2)", "H*": "H to 2 Ru"}, "along_the_path": {"before": {"eV_against_the_top_on_the_structures_mesh": -0.09, "parting_C1–H2_Å": 1.19, "bonded": "C to 3 Ru; H to 1 Ru; N to 2 Ru; N to 1 Ru"}, "top": {"eV_against_the_top_on_the_structures_mesh": 0.0, "parting_C1–H2_Å": 1.48, "bonded": "C to 3 Ru; H to 1 Ru; N to 2 Ru; N to 1 Ru"}, "after": {"eV_against_the_top_on_the_structures_mesh": -0.79, "parting_C1–H2_Å": 3.24, "bonded": "C to 3 Ru; H to 3 Ru; N to 2 Ru; N to 1 Ru"}}, "at_the_top": {"bonds_to_the_slab_Å": {"C1–Ru(s)": [2.04, 2.06, 2.11], "H2–Ru(s)": [1.69], "N3–Ru(s)": [2.21, 2.27], "N9–Ru(s)": [2.12]}, "own_bonds_Å": {"C1–N3": 1.39, "N3–C4": 1.4, "C4–C5": 1.49, "C4–N9": 1.3, "N9–C10": 1.45}, "bader_charge_e": -0.75, "bader_charges_e": {"C1": -0.02, "N3": -1.09, "C4": 0.98, "C5": 0.01, "N9": -1.13, "C10": 0.35}, "work_function_eV": {"clean": 4.87, "with_it": 3.98}, "d_band_centre_of_the_bonded_atoms_when_clean_eV": -1.45, "largest_move_of_a_slab_atom_Å": 0.11, "wavenumbers_cm-1": "706i 53 70 96 126 134 187 225 244 333 340 373 433 486 509 586 707 790 923 996 1060 1076 1123 1156 1248 1346 1385 1407 1416 1431 1445 1571 1831 2916 2917 2976 2998 3029 3046", "structure_Å": "C1 0.00 0.00 -0.01; H2 -1.20 -0.05 0.85; N3 1.08 0.08 0.87; C4 1.24 -0.68 2.03; C5 0.14 -0.83 3.02; H6 -0.41 0.12 3.14; H7 0.51 -1.17 3.99; H8 -0.58 -1.58 2.65; N9 2.40 -1.28 2.03; C10 2.92 -2.09 3.11; H11 2.51 -3.11 3.07; H12 2.68 -1.65 4.10; H13 4.01 -2.15 3.01; Ru(s) 0.44 -1.43 -1.49; Ru(s) 0.14 1.38 -1.50; Ru(s) -1.94 -0.27 -0.65; Ru(s) 2.74 -1.16 -0.06; Ru(s) 2.40 1.57 -0.09"}}, "run_times": ["a search for a fragment's poses with the learned potential PET-MAD (93 atoms): 838 s on 16 vCPUs (AMD EPYC).", "a search for a step's saddles with the learned potential PET-MAD (93 atoms): 489 s on 16 vCPUs (AMD EPYC).", "rev-vdW-DF2 search for a saddle and its ends in our DFT code, with the learned potential PET-MAD choosing the steps, 2 runs (93 atoms): 771 to 3,495 s each on 16 vCPUs (Intel Xeon).", "rev-vdW-DF2 relaxation of a slab in our DFT code (80 atoms): 45 s on 16 vCPUs (AMD EPYC).", "rev-vdW-DF2 single point on a slab in our DFT code, with a search for lower electronic states, 3 runs (80 to 93 atoms): 31 to 492 s each on 16 vCPUs (AMD EPYC).", "r²SCAN+rVV10 single point on a slab in our DFT code, with a search for lower electronic states, 2 runs (80 to 93 atoms): 170 to 790 s each on 16 vCPUs (AMD EPYC, Intel Xeon).", "optB88-vdW single point on a slab in our DFT code, with a search for lower electronic states, 2 runs (80 to 93 atoms): 45 to 194 s each on 16 vCPUs (AMD EPYC).", "RPBE single point on a slab in our DFT code, with a search for lower electronic states, 2 runs (80 to 93 atoms): 39 to 164 s each on 16 vCPUs (AMD EPYC, Intel Xeon).", "searches for saddles and their ends with a learned potential, and not DFT (93 atoms): 29 s on one shared H100.", "rev-vdW-DF2 force constants of an adsorbate by finite differences in our DFT code, 3 runs (93 atoms): 680 to 1,424 s each on 16 vCPUs (AMD EPYC, Intel Xeon)."]}